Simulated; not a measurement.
{"formula": "AlSb", "space_group": "F-43m", "property": "the electronic and static permittivities, Born charges and optical vibrations at Γ", "method": {"name": "the dielectric response, starting from the crystal as relaxed in r²SCANh", "program": "our DFT code", "run_in": "r²SCANh", "by_quantity": ["birefringence: r²SCANh, of the electrons alone, at long wavelengths; in size", "refractive index: r²SCANh, of the electrons alone, at long wavelengths"], "in_general": "Perturbation theory gives the electronic permittivity and, except in most magnets, the Born charges. Where it can't take the ground state's functional, another stands in. Harmonic vibrations give the ions' part. Against measurements, r²SCAN's electronic permittivity was typically 5% off (HSE06's 2%), at worst 31% high or 66% low, and the top frequency 3%. Across 120 crystals, r²SCAN's static permittivity was typically 4% off below 20, and 21% above. Our DFT code gives the electrons' response and force constants. A repeat uses VASP. Our own scripts take slopes where runs give only forces or Berry phases, impose symmetry and sum rules, find the modes, and apply Gonze and Lee's formulas.", "caveats": ["Our DFT code calculated the response to a field and the vibrations at Γ by perturbation theory in r²SCANh, for the relaxed crystal. The field's k-mesh was a little too coarse. So the response is corrected by two thirds of the change that r²SCAN shows from that mesh to a converged one, since HSE06's electronic permittivity changed by about that share in our tests."]}, "structure": {"cell": {"a": 6.165}, "sites": [["Al", "4a", 0, 0, 0], ["Sb", "4c", 0.25, 0.25, 0.25]], "relaxed_in": "r²SCANh", "starting_structure": "a measured one from the Crystallography Open Database"}, "values": {"electronic_permittivity": 9.68, "static_permittivity": 11.0, "refractive_index": 3.112, "birefringence": 0, "lowest_optical_vibration_at_Γ_in_cm⁻¹": 318, "highest_vibration_at_Γ_without_the_longitudinal_shift_in_cm⁻¹": 318, "highest_vibration_at_Γ_with_the_longitudinal_shift_in_cm⁻¹": 339}, "notes_on_the_results": {"notes": ["Our DFT code calculated the response to a field and the vibrations at Γ by perturbation theory in r²SCANh, for the relaxed crystal. The field's k-mesh was a little too coarse. So the response is corrected by two thirds of the change that r²SCAN shows from that mesh to a converged one, since HSE06's electronic permittivity changed by about that share in our tests. Uncorrected, its mean is 9.42.", "Electronic permittivity ε∞, with the ions held: 9.68. Well below the gap and above the vibrations, the mean gives a refractive index of 3.112.", "Born charges in e, as means over directions: Al +1.87, Sb −1.87.", "Static permittivity, with the ions free and the cell held: 11.0. The ions' part comes from the vibration at 318 cm⁻¹, whose kinetic energy is 82% Al and 18% Sb.", "Optical vibrations at Γ, without the longitudinal shift, in cm⁻¹: 318* (×3). Those marked * are infrared-active. With the field that a long polar wave brings, the highest frequency in any direction is 339 cm⁻¹."]}, "run_times": {"this_calculation": ["Our DFT code, r²SCANh DFPT Γ-point phonons with their ground state (2 atoms, 6×6×6 k-mesh): 21 s on 16 vCPUs (Intel Xeon).", "Our DFT code, r²SCANh single point (2 atoms, 4×4×4 k-mesh): 10 s on 16 vCPUs (Intel Xeon).", "Our DFT code, r²SCANh DFPT permittivity and Born charges with their ground state, 2 runs (2 atoms): 10 s (4×4×4 k-mesh) and 77 s (7×7×7 k-mesh) on 16 vCPUs (Intel Xeon).", "Our DFT code, r²SCAN DFPT permittivity and Born charges with their ground state, 2 runs (2 atoms): 10 s (7×7×7 k-mesh) and 15 s (6×6×6 k-mesh, 8×8×8 k-mesh for the field's response in a reduced basis) on 4 vCPUs (Intel Xeon).", "Together these used 33 vCPU-minutes."]}}